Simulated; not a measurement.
{"formula": "Tl2YNpSe4", "space_group": "P2/m", "property": "Bader charges", "method": {"name": "r²SCAN+rVV10, with Bader's analysis of the density", "program": "our DFT code", "known_error": "In our tests on over 100 crystals, our DFT code's and VASP's mean charges of an element differed by 0.01 e in the median, and by about 0.3 e at most, in perchlorates, where our DFT code's match a calculation with all the electrons."}, "notes": ["A Bader charge is not an oxidation state: in a salt it's usually smaller, and in an alloy it also counts how the atoms share the space.", "Our own script averages the atoms' charges, and gives any maximum of the density on a bond between two like atoms of a non-metal or metalloid to those atoms.", "The values leave out spin–orbit coupling.", "The remaining notes are on the crystal's structure and ground state.", "A partly filled 5f shell has several states in r²SCAN, and a calculation can end in one that is up to 0.1 eV per atom above the lowest, with another gap and another ranking of the magnetic orders.", "The ground state's moments on neptunium are the spins alone, without the orbital moments that spin–orbit coupling brings. The real moments on neptunium, and their order, may be quite different, or they may vanish.", "r²SCAN puts the filled 5f levels of neptunium too high and the empty ones too low, so the real gap may be much wider than r²SCAN's.", "With spin–orbit coupling a gap in r²SCAN+rVV10 is usually too narrow, so it needn't be nearer the real one than the gap without.", "r²SCAN+rVV10 can choose the wrong magnetic order, or give one to a crystal that really has none."], "structure": {"cell": {"a": 7.291, "b": 4.202, "c": 8.03, "beta": 107.56}, "sites": [["Tl", "1a", 0, 0, 0], ["Tl", "1e", 0.5, 0.5, 0], ["Y", "1f", 0, 0.5, 0.5], ["Np", "1g", 0.5, 0, 0.5], ["Se", "2m", 0.2301, 0, 0.707], ["Se", "2n", 0.2575, 0.5, 0.2908]], "relaxed_in": "r²SCAN+rVV10", "starting_structure": "a calculated one from the Alexandria database"}, "values": {"mean_charges_e": {"Tl": 0.57, "Y": 1.95, "Np": 1.77, "Se": -1.21}, "mean_basin_volumes_Å3": {"Tl": 30.9, "Y": 15.5, "Np": 22.1, "Se": 33.8}}, "ground_state": {"method": "r²SCAN+rVV10", "program": "our DFT code", "energy_above_hull_meV_per_atom": 3, "magnetic_order": "antiferromagnetic"}, "run_times": {"this_property": ["Our DFT code, r²SCAN+rVV10 single point with Bader charges (16 atoms, 84 k-points, spin-polarised): 2.3 min on 16 vCPUs (Intel Xeon)."]}}